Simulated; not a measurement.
{"formula": "ZrFe", "space_group": "Pm-3m", "property": "magnetic moments under pressure", "method": {"name": "r²SCAN, from cells of slightly less and more volume with the shape and atoms relaxed, at 0 K", "program": "dft", "known_error": "In our tests of r²SCAN on three strongly magnetic metals, the net moment's fall with pressure was within 12% of the measured one in two of them, but three times too small in YFe₂, and in 29 crystals whose d ln m/d ln V was 1 or more, another meta-GGA found no magnetic order in half, and typically differed by a factor of two in the rest."}, "notes": ["The remaining notes are on the crystal's structure and ground state.", "r²SCAN puts the magnetic metals Cr, Fe and Co too low in energy beside many of their compounds, so one that has been made can seem unstable, most of all where that element is among its competing phases.", "r²SCAN can give a metal moments that are too large, or that the real one lacks, and can choose the wrong order."], "caution": "The crystal's structure or ground state is in some doubt; see the notes after the results.", "structure": {"cell": {"a": 3.185}, "sites": [["Zr", "1a", 0, 0, 0], ["Fe", "1b", 0.5, 0.5, 0.5]], "relaxed_in": "r²SCAN", "starting_structure": "a calculated one from the Open Quantum Materials Database"}, "values": {"log_moment_slope_with_log_volume": 3.38, "hydrostatic_bulk_modulus_GPa": 123}, "ground_state": {"method": "r²SCAN", "program": "dft", "energy_above_hull_meV_per_atom": 119, "magnetic_order": "antiferromagnetic"}, "notes_on_the_results": {"notes": ["With 2% less and more volume (steps of 0.02 in ln V), and the shape and atoms relaxed, in the same magnetic order, the pressure changes by +2.64 and −2.29 GPa, which is a bulk modulus of 123 GPa.", "The integral of the spin density's size, which is 0.93 μB per atom, changes by −6.33% when squeezed and by +7.19% when stretched, so d ln m/d ln V is 3.38.", "The remaining notes are on the crystal's structure and ground state.", "In its magnetic order, a distortion strains the crystal by up to 1.0%, which is averaged out in the structure that is given."]}, "run_times": {"this_property": ["r²SCAN relaxation in a fixed cell, 5 runs (4 atoms, 3,150 k-points, spin-polarised, 1 step): 10 to 13 s each on 16 vCPUs (AMD EPYC), summing to 57 s."]}}